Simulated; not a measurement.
{"formula": "Hf2V3Ir", "space_group": "R-3m", "property": "relaxed structure and formation energy", "method": {"name": "r²SCAN", "program": "dft", "known_error": "On alloys and other crystals with few anions or none in our tests, it missed measured formation enthalpies by 0.05 eV per atom and volumes by 1.5% on average. Its competing phases and elements may have used one too. Put on one zero, their energies agreed within 0.13 meV per atom in nine of ten, but about one magnetic run in fifty ended in another state."}, "notes": ["A learned potential took the relaxation's first steps, and DFT finished it. No distortion of lower symmetry was looked for, except any that an order of spins or orbitals brings, so the crystal may be unstable against one.", "The values with spin–orbit coupling rest on a further run, with no atom moved. All the others leave it out.", "The hull is built from a list of measured and predicted phases of these elements, in the same method. Most of those were relaxed by a learned potential and then loosely by DFT, which in a few left the potential's cell as it was.", "In our tests the cohesive energies of 22 transition metals missed by 0.4 eV per atom on average, and a compound carries its elements' errors in proportion.", "The states at the Fermi level are averaged over about 0.1 eV.", "The formation energy is relative to hcp Hf, bcc V and fcc Ir.", "Our list of phases has no other structure of this formula, so none was compared."], "structure": {"cell": {"a": 5.135, "c": 12.724}, "sites": [["Hf", "6c", 0, 0, 0.375], ["V", "9d", 0.5, 0, 0.5], ["Ir", "3a", 0, 0, 0]], "relaxed_in": "r²SCAN", "before_relaxation": {"source": "a calculated one from the Alexandria database", "space_group": "R-3m", "cell": {"a": 5.149, "c": 12.826}, "sites": [["Hf", "6c", 0, 0, 0.3749], ["V", "9d", 0.5, 0, 0.5], ["Ir", "3a", 0, 0, 0]]}}, "values": {"formation_energy_eV_per_atom": -0.52, "energy_above_hull_meV_per_atom": 0, "cohesive_energy_eV_per_atom": 6.16, "band_gap_eV": 0.0, "states_at_fermi_level_per_eV_per_atom": 0.4, "unenhanced_sommerfeld_coefficient_mJ_per_K2_per_mol_of_atoms": 0.95, "density_g_per_cm3": 12.04, "volume_Å3_per_atom": 16.14, "magnetic_order": "none", "formation_energy_with_spin_orbit_eV_per_atom": -0.53, "band_gap_with_spin_orbit_eV": 0.0, "states_at_fermi_level_with_spin_orbit_per_eV_per_atom": 0.43, "dimensions_of_bonding": 3, "is_polar": false, "nearest_neighbours_Å": {"V–V": 2.57, "V–Ir": 2.59, "Hf–Ir": 3.01}, "neighbours": {"Hf": "3 Ir at 3.01 Å, 9 V (6 at 3.02 and 3 at 3.04 Å) and 4 Hf (3 at 3.15 and 1 at 3.18 Å)", "V": "4 V at 2.57 Å, 2 Ir at 2.59 Å and 6 Hf (4 at 3.02 and 2 at 3.04 Å) [icosahedron]", "Ir": "6 V at 2.59 Å and 6 Hf at 3.01 Å [icosahedron]"}, "lowest_mixture_of_other_formulas": [{"formula": "V11Ir", "space_group": "Immm", "share_of_atoms": 0.545, "formation_energy_eV_per_atom": -0.209, "structure_is_by_analogy": true}, {"formula": "Hf2Ir", "space_group": "Pnma", "share_of_atoms": 0.364, "formation_energy_eV_per_atom": -0.812, "structure_is_from": "OQMD"}, {"formula": "Hf", "share_of_atoms": 0.091}], "energy_above_that_mixture_meV_per_atom": -111}, "notes_on_the_results": {"notes": ["The relaxed crystal is itself among the listed phases, one from Alexandria.", "No lower state came from starting with parallel or opposed spins."]}, "run_times": {"relaxation_and_ground_state": ["The learned potential PET-OMat, first guess at the structure, which DFT may not use (6 atoms): 8 s on 4 vCPUs (Intel Xeon).", "r²SCAN single point, 9 runs: from 7 s (6 atoms, 432 k-points, light settings) to 22 s (6 atoms, 7×7×7 k-mesh, spin-polarised, light settings) on 4 vCPUs (AMD EPYC), summing to 1.8 min.", "r²SCAN single point, 3 runs (12 atoms, spin-polarised, light settings): from 14 s (200 k-points) to 32 s (216 k-points) on 16 vCPUs (AMD EPYC), summing to 77 s.", "r²SCAN relaxation (6 atoms, 432 k-points, 5 steps): 14 s on 4 vCPUs (AMD EPYC).", "r²SCAN single point with band energies (6 atoms, 8×8×8 k-mesh, bands at 247 k-points): 25 s on 4 vCPUs (AMD EPYC).", "r²SCAN single point with density of states (6 atoms, 6×6×6 k-mesh, 12×12×12 k-mesh for the density of states): 16 s on 4 vCPUs (AMD EPYC).", "r²SCAN+SOC single point with density of states (6 atoms, 6×6×6 k-mesh, 12×12×12 k-mesh for the density of states): 17 s on 16 vCPUs (AMD EPYC).", "Together these used 37 vCPU-minutes."]}}